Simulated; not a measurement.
{"formula": "AgPb2Br5", "space_group": "C2/c", "property": "refractive index and optical absorption", "method": {"name": "r²SCAN+rVV10 by independent particles, moved to HSE06's gap, without excitons, local fields, phonons or spin–orbit coupling", "program": "dft", "known_error": "In our tests on 54 crystals with direct gaps over 1.2 eV, it missed the refractive index measured below the gap by 3% on average, while Abbe numbers were about a quarter too high, and absorption near the edge was often only half the measured."}, "notes": ["If p, d or f levels of Pb form a band edge, spin–orbit coupling mixes them, which can brighten a weak or forbidden transition, though not one that parity forbids, and can shrink the spread between polarisations.", "The onsets share the error of HSE06's gap. In our tests on ten halides of Tl or Pb, HSE06 without spin–orbit coupling missed the measured gap by 0.3 eV on average, either way.", "In our tests on five halides of Tl or Pb, HSE06's gap with the coupling was 0.4 to 1.0 eV narrower than the measured one.", "Coordinates of k are in the reciprocal axes of the conventional cell.", "The remaining notes are on the crystal's structure and ground state.", "r²SCAN+rVV10 puts Cu's and Ag's filled d levels too high, so such a compound's gap is typically 1 to 2 eV too narrow, and can close.", "With spin–orbit coupling a gap in r²SCAN+rVV10 is usually too narrow, so it needn't be nearer the real one than the gap without."], "caution": "Some of these results are doubtful; see the notes after them.", "structure": {"cell": {"a": 16.569, "b": 7.035, "c": 7.978, "beta": 96.23}, "sites": [["Ag", "4c", 0.25, 0.25, 0], ["Pb", "8f", 0.1041, 0.231, 0.566], ["Br", "4e", 0, 0.0761, 0.25], ["Br", "8f", 0.0873, 0.3811, 0.9235], ["Br", "8f", 0.2212, 0.0876, 0.3176]], "relaxed_in": "r²SCAN+rVV10", "starting_structure": "a measured one from the Crystallography Open Database"}, "values": {"refractive_index_at_long_wavelengths": 2.32, "electronic_permittivity": 5.39, "refractive_index_at_589_nm": 2.44, "refractive_index_at_589_nm_by_polarisation": {"along b": 2.4, "at 33° from a": 2.44, "at 26° from c": 2.49}, "birefringence_at_long_wavelengths": 0.069, "birefringence_at_589_nm": 0.087, "abbe_number": 14, "onset_of_direct_absorption_at_1_per_μm_eV": 3.37, "onset_above_band_gap_eV": 0.36, "onset_of_direct_absorption_at_10_per_μm_eV": 3.96, "direct_absorption_at_589_nm_per_μm": 0, "efficiency_of_an_ideal_solar_cell_0.5_μm_thick_by_direct_absorption_percent": 2.2}, "ground_state": {"method": "r²SCAN+rVV10", "program": "dft", "energy_above_hull_meV_per_atom": 0, "magnetic_order": "none"}, "notes_on_the_results": {"notes": ["Every transition is moved up by 0.71 eV, which makes the least direct gap 3.01 eV, as in HSE06. That is also its band gap.", "The transition across r²SCAN+rVV10's least direct gap, at the zone-boundary point k = (1, 0, 0), is forbidden or nearly so: its Kane energy 2|p|²/m is under 0.01 eV. The first transition at that point whose mean Kane energy is 1 eV or more lies 0.95 eV higher.", "Direct absorption that is under 1 per μm, but can still matter in a thick piece, begins at the least direct gap of 3.01 eV.", "Some polarisation reaches 1 per μm at 3.29 eV, and at 3.57 eV all of them do, a spread of 0.28 eV. The first polarisation lies at 11° from c and the last at 35° from a, 73° apart.", "Up to 10 eV, the mean ε₂, smoothed, has a peak of 9.2 at 6.1 eV.", "Sunlight (AM1.5G) offers 1.8 mA/cm² above the band gap of 3.01 eV, of which a film 500 nm thick on a mirror, with no reflection at its front, absorbs 0.9. With only the radiative loss of a perfect absorber with that gap, a film's efficiency would be 2.2%.", "Spin–orbit coupling, which is left out, narrows the least direct gap by 0.57 eV, and may move the onsets by as much. The Abbe number would be lower, with the edge so near to blue light. A solar cell's efficiency could be far from this one."]}, "run_times": {"this_property": ["HSE06 single point with band energies (16 atoms, 30 k-points, bands at 7 k-points): 27 s on 32 vCPUs (AMD EPYC).", "r²SCAN+rVV10 single point with independent-particle optics, 2 runs (16 atoms, 48 k-points): 21 s (1 k-point for the optics, 30 empty bands) and 4.4 min (82 empty bands) on 16 vCPUs (AMD EPYC).", "Together these used 90 vCPU-minutes."]}}